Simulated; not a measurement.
{"formula": "CeAgBiS4", "space_group": "Imma", "property": "band gap under pressure", "method": {"name": "r²SCAN+rVV10, from cells of slightly less and more volume with the shape and atoms relaxed, at 0 K", "program": "dft", "known_error": "In our tests of r²SCAN on nine mostly stiff crystals without moments, the gap's dE/d ln V was on average 1.0 eV from the measured one and its dE/dP 7 meV per GPa, though a soft crystal's error per GPa can be many times that."}, "notes": ["The slopes leave out spin–orbit coupling, which can change them.", "The remaining notes are on the crystal's structure and ground state.", "r²SCAN leaves the 4f electron of trivalent Ce at the Fermi level, which can make an insulator a metal. A partly filled 4f shell has several states in r²SCAN, and a calculation can end in one that is up to 0.1 eV per atom above the lowest.", "r²SCAN+rVV10 puts Cu's and Ag's filled d levels too high, so such a compound's gap is typically 0.6 to 1.1 eV too narrow, and can close.", "With spin–orbit coupling a gap in r²SCAN+rVV10 is usually too narrow, so it needn't be nearer the real one than the gap without."], "caution": "Some of these results are doubtful; see the notes after them.", "structure": {"cell": {"a": 7.884, "b": 8.14, "c": 11.331}, "sites": [["Ag", "4e", 0, 0.25, 0.6264], ["Ce", "4a", 0, 0, 0], ["Bi", "4c", 0.25, 0.25, 0.25], ["S", "8h", 0, 0.0044, 0.2391], ["S", "8i", 0.2334, 0.25, 0.0027]], "relaxed_in": "r²SCAN+rVV10", "starting_structure": "a calculated one from the Alexandria database"}, "values": {"gap_slope_with_pressure_meV_per_GPa": 0.2, "gap_slope_with_log_volume_eV": -0.01, "least_direct_gap_slope_with_log_volume_eV": -0.09, "hydrostatic_bulk_modulus_GPa": 59.6}, "ground_state": {"method": "r²SCAN+rVV10", "program": "dft", "energy_above_hull_meV_per_atom": 53, "band_gap_eV": 0.84, "band_gap_with_spin_orbit_eV": 0.69, "magnetic_order": "none"}, "notes_on_the_results": {"notes": ["With 2% less and more volume (steps of 0.02 in ln V), and the shape and atoms relaxed, the pressure changes by +1.25 and −1.13 GPa, which is a bulk modulus of 59.6 GPa. Each 1% of volume changes a by 0.41%, b by 0.31% and c by 0.28%.", "The r²SCAN+rVV10 gap changes by +1 meV when squeezed and by 0 meV when stretched, so dE/d ln V is −0.01 eV and dE/dP is 0.2 meV per GPa.", "The least direct gap changes by +2 meV when squeezed and by −2 meV when stretched, so its dE/d ln V is −0.09 eV and its dE/dP is 1.6 meV per GPa.", "A slope of under 1 eV in the volume is within the method's error, so even its sign is unsure.", "The remaining notes are on the crystal's structure and ground state.", "Its Ce comes out tetravalent, with no moment, which is doubtful in a compound without N, O, F or Cl: in our tests Ce was trivalent in all 30 such compounds that had a gap and a measured structure, though most of their formulas ask for that. So the real crystal, if it exists, may have moments on Ce, and then a narrower gap or none, whatever the method's usual error."]}, "run_times": {"this_property": ["r²SCAN+rVV10 relaxation in a fixed cell, 8 runs (14 atoms, 5×5×5 k-mesh): from 13 s (3 steps) to 43 s (4 steps) on 16 vCPUs (Intel Xeon), summing to 3.5 min.", "r²SCAN+rVV10 single point with band energies, 3 runs (14 atoms, 4×4×4 k-mesh): from 7 s (bands at 25 k-points) to 18 s (bands at 41 k-points) on 16 vCPUs (Intel Xeon), summing to 39 s.", "Together these used 67 vCPU-minutes."]}}